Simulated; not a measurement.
{"formula": "Bi2Sn2S5", "space_group": "P-3m1", "property": "spin–orbit splittings at the band edges", "method": {"name": "r²SCAN with spin–orbit coupling", "program": "dft", "known_error": "In our tests on 11 semiconductors with no atom heavier than tellurium, r²SCAN's split-off energies were typically 5% under the measured ones (in Carrier and Wei, arXiv:cond-mat/0403409), while its gaps are usually too narrow, and its spin splittings have had only one test against measurement (Sakano et al., arXiv:1205.3005)."}, "notes": ["The bands, and so the gap, were made self-consistent with spin–orbit coupling, with no atom moved.", "The crystal has an inversion, which with time reversal keeps every level twofold, so no band's spins are split.", "Coordinates of k are in the reciprocal axes of the conventional cell.", "The remaining notes are on the crystal's structure and ground state.", "The ground state's two gaps alone don't show whether spin–orbit coupling has inverted the bands.", "Without spin–orbit coupling, the gap in r²SCAN+rVV10 of a compound of Pb, Bi or Po can be far wider than the real one, as it is in PbTe and Bi₂Te₃.", "With spin–orbit coupling a gap in r²SCAN+rVV10 is usually too narrow, unless the bands are inverted, so it needn't be nearer the real one than the gap without."], "caution": "Some of these results are doubtful; see the notes after them.", "structure": {"cell": {"a": 4.047, "c": 16.063}, "sites": [["Bi", "2c", 0, 0, 0.3269], ["Sn", "2d", "1/3", "2/3", 0.1063], ["S", "1a", 0, 0, 0], ["S", "2d", "1/3", "2/3", 0.4142], ["S", "2d", "1/3", "2/3", 0.79]], "relaxed_in": "r²SCAN+rVV10", "starting_structure": "a calculated one, made by putting other elements into a structure from the Materials Project or the Crystallography Open Database and relaxing it with the learned potential PET-OMat"}, "values": {"r²SCAN_gap_without_the_coupling_eV": 0.54, "r²SCAN_gap_with_the_coupling_eV": 0.14, "valence_top_at": "near k = (0, 0.41, 0.4)", "conduction_bottom_at": "Γ", "valence_spin_splitting_meV": 0, "valence_spin_splitting_coefficient_α_eV_Å": 0, "conduction_spin_splitting_meV": 0, "conduction_spin_splitting_coefficient_α_eV_Å": 0}, "ground_state": {"method": "r²SCAN+rVV10", "program": "dft", "energy_above_hull_meV_per_atom": 58, "magnetic_order": "none"}, "notes_on_the_results": {"notes": ["In so narrow a gap the coupling may have inverted the bands, which this calculation doesn't check.", "Without the coupling, neither edge is a threefold level that lies clear of the other bands, so no split-off energy is given."]}, "run_times": {"this_property": ["r²SCAN single point, 2 runs (9 atoms): 5 s (72 k-points) and 11 s (225 k-points) on 4 vCPUs.", "r²SCAN single point with band energies, 3 runs (9 atoms, 144 k-points): from 7 s (bands at 30 k-points) to 16 s (bands at 96 k-points) on 4 vCPUs, summing to 38 s.", "r²SCAN+SOC single point with band energies (9 atoms, 98 k-points, with a search for the band edges over many further k-points): 11 s on 16 vCPUs (AMD EPYC).", "Together these used 6.5 vCPU-minutes."]}}